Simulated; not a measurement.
{"formula": "Ca2LaMg2", "space_group": "Cmcm", "property": "plasma frequency and Fermi velocity", "method": {"name": "r²SCAN", "program": "The DFT code and BoltzTraP2 26.3.1", "known_error": "In our tests on 28 metals, its plasma frequencies missed the measured ones by 13% in the median and were mostly too high, most of all in the magnets Fe and FeSn, at 1.7 and 2.6 times the measured."}, "notes": ["BoltzTraP2 interpolated the bands from 2389 irreducible k-points. The sums over the Fermi surface are at 300 K, without spin–orbit coupling. The plasma frequency is Drude's, unscreened. All electrons are taken to have one mean free path λ, which isn't calculated. Correlations that make electrons heavier are left out.", "These are the figures of the magnetic order that is given, and can change much with that order.", "The remaining notes are on the crystal's structure and ground state.", "r²SCAN can give a metal moments that are too large, or that the real one lacks, and can choose the wrong order."], "caution": "The crystal's structure or ground state is in some doubt; see the notes after the results.", "structure": {"cell": {"a": 3.914, "b": 29.838, "c": 5.766}, "sites": [["Ca", "4c", 0, 0.0446, 0.25], ["Ca", "4c", 0, 0.2315, 0.25], ["La", "4c", 0, 0.8535, 0.25], ["Mg", "4c", 0, 0.4478, 0.25], ["Mg", "4c", 0, 0.6363, 0.25]], "relaxed_in": "r²SCAN", "starting_structure": "a calculated one from the Alexandria database"}, "values": {"plasma_frequency_eV": 2.25, "rms_fermi_velocity_1e5_m_per_s": 2.95, "resistivity_times_mean_free_path_1e-16_ohm_m2": 31.2, "lowest_plasma_frequency_eV": 1.38, "highest_plasma_frequency_eV": 2.89, "resistivity_times_mean_free_path_along_best_axis_1e-16_ohm_m2": 20.3, "resistivity_times_mean_free_path_along_worst_axis_1e-16_ohm_m2": 65.5, "spin_polarisation_of_current_percent": 3}, "ground_state": {"method": "r²SCAN", "program": "dft", "energy_above_hull_meV_per_atom": 54, "magnetic_order": "ferromagnetic", "kind_of_order_is_decided_in_this_method": false}, "notes_on_the_results": {"notes": ["The plasma frequency is 2.89 eV along a, 2.23 along c and 1.38 along b, with a root mean square of 2.25.", "The resistivity times λ is 20.3 × 10⁻¹⁶ Ω m² along a, 31.6 along c and 65.5 along b, with a harmonic mean of 31.2.", "The mean plasma frequency is 1.62 eV for the majority spin and 1.57 eV for the minority spin, which add in squares. In these sums the two spins have 0.44 and 0.31 states per eV and atom, with root-mean-square velocities of 2.75 and 3.21 × 10⁵ m/s. With one relaxation time, the current's spin polarisation is 3%, in favour of the majority spin.", "The remaining notes are on the crystal's structure and ground state.", "The magnetic order is undecided, since a rougher run with opposed spins, which are slight within the atomic spheres, ended near or below parallel spins and wasn't followed up."]}, "run_times": {"this_property": ["r²SCAN single point with band energies, 11 runs (10 atoms, 480 k-points, spin-polarised): from 37 s (bands at 135 k-points) to 89 s (bands at 797 k-points) on 16 vCPUs, summing to 11 min.", "BoltzTraP2, band interpolation and Boltzmann transport, 5 runs (10 atoms): from 4 s (16 bands, 68 irreducible k-points) to 47 s (17 bands, 2,389 irreducible k-points) on 4 vCPUs (AMD EPYC), summing to 70 s.", "Together these used 3.0 vCPU-hours."]}}